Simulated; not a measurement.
{"formula": "Ni2CuAuN", "space_group": "P4/mmm", "property": "plasma frequency and Fermi velocity", "method": {"name": "r²SCAN", "program": "The DFT code and BoltzTraP2 26.3.1", "known_error": "In our tests on 28 metals, its plasma frequencies missed the measured ones by 13% in the median and were mostly too high, most of all in the magnets Fe and FeSn, at 1.7 and 2.6 times the measured."}, "notes": ["BoltzTraP2 interpolated the bands from 322 irreducible k-points. The sums over the Fermi surface are at 300 K, without spin–orbit coupling. The plasma frequency is Drude's, unscreened. All electrons are taken to have one mean free path λ, which isn't calculated. Correlations that make electrons heavier are left out."], "values": {"plasma_frequency_eV": 3.62, "rms_fermi_velocity_1e5_m_per_s": 3.28, "resistivity_times_mean_free_path_1e-16_ohm_m2": 14.0, "lowest_plasma_frequency_eV": 2.48, "highest_plasma_frequency_eV": 4.07, "resistivity_times_mean_free_path_along_best_axis_1e-16_ohm_m2": 11.5, "resistivity_times_mean_free_path_along_worst_axis_1e-16_ohm_m2": 24.3}, "structure": {"cell": {"a": 3.774, "c": 3.935}, "sites": [["Ni", "2e", 0, 0.5, 0.5], ["Cu", "1a", 0, 0, 0], ["Au", "1c", 0.5, 0.5, 0], ["N", "1b", 0, 0, 0.5]], "relaxed_in": "r²SCAN", "starting_structure": "a calculated one from the Alexandria database"}, "ground_state": {"method": "r²SCAN", "program": "dft", "energy_above_hull_meV_per_atom": 18, "magnetic_order": "none"}, "notes_on_the_results": {"notes": ["The plasma frequency is 4.07 eV in the ab plane and 2.48 along c, with a root mean square of 3.62. On their own k-mesh, these sums have 0.52 states per eV and atom at the Fermi level.", "The resistivity times λ is 11.5 × 10⁻¹⁶ Ω m² in the ab plane and 24.3 along c, with a harmonic mean of 14.0."]}, "run_times": {"this_property": ["r²SCAN single point with band energies, 3 runs (5 atoms, 768 k-points): from 13 s (bands at 135 k-points) to 29 s (bands at 320 k-points) on 4 vCPUs (Intel Xeon), summing to 56 s.", "BoltzTraP2, band interpolation and Boltzmann transport, 2 runs (5 atoms, 4 bands): 6 s (135 irreducible k-points) and 6 s (322 irreducible k-points) on 4 vCPUs (AMD EPYC).", "Together these used 4.5 vCPU-minutes."]}}